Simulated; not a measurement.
{"title": "Ge in place of Ga, by its depth in H-covered GaN(0001)-2×2 with N adatoms", "sort": "surface segregation", "process": "epitaxy on GaN from the vapour, or its doping, pretreatment or contamination", "equation": "Ge (deep) + Ga (shallow) → Ge (shallow) + Ga (deep)", "surface": "H-covered GaN(0001)-2×2 with N adatoms: the face that ends in Ga, with one adatom over a hollow and one rest atom in each 2×2 unit. Each dangling bond bears H.", "series": [{"series": "surface segregation, as the dopant changes (its sublattice: cation sites; crystal: GaN; face: (0001)-2×2 with N adatoms; cover: H)", "what_changes": "the dopant", "here": "Ge"}, {"series": "surface segregation, as the face changes (dopant: Ge; its sublattice: cation sites; crystal: GaN; cover: H)", "what_changes": "the face", "here": "(0001)-2×2 with N adatoms"}], "method": {"slab": "The slab has 10 atomic layers, and was built at the bulk's r²SCAN+rVV10 lattice constants. Its lowest two layers are held, as is the underside's ending of H on three dangling bonds in four and BF₃ on the fourth. The top's reconstruction and cover were chosen, and weren't tested against others. The dopant was relaxed from the lattice's sites, and from those with four neighbours in the lattice also with one bond stretched. No other form, such as an interstitial, was searched for. For this record DFT relaxed all but the 45 held atoms of the slab's 150 (Ga₅₉B₃GeN₆₃H₁₅F₉), in a periodic cell of 11.01 by 11.01 Å at 120° (1.05 nm²) that is 27.5 Å high.", "dft": "Plane-wave PAW DFT in our DFT code, with a cutoff of 570 eV (around which the plane waves fade out), a 2×2 mesh of k-points shifted from Γ by 0.5 and 0.5 of a step, Gaussian smearing of 0.02 eV and a dipole correction. Structures were converged on r²SCAN+rVV10's own forces, to 0.03 eV/Å unless a doubt says otherwise, by our optimiser, in which a learned potential only chooses the next point. Each energy is then a single point with a search for lower electronic states, magnetic ones included. The values in HSE06-D3(BJ), rev-vdW-DF2 and RPBE are such single points on r²SCAN+rVV10's structures, and not those methods' own minima or saddles. RPBE has no dispersion term, so can put a state that dispersion binds, as it does a large adsorbed molecule, far too high. The values on a finer k-mesh are single points on the same structures.", "search": "Each slab was relaxed by DFT from the built lattice, with no search for rebuilt forms, so a lower form may exist.", "warnings": "The optimiser's points go through the program's interface for dynamics, which can warn of a trajectory's energy whenever the search jumps to an unrelated structure. A real change of electronic state at a given structure shows against its single point, and is then listed as a doubt."}, "known_errors": ["This sort of step missed our check against measurements. Against 6 measured segregation enthalpies on Si(001) and Ge(001), r²SCAN+rVV10 was off by 0.29 eV on average (53% of their mean size), and too low in 4. On the same structures the error was 0.30 eV (53%) in HSE06-D3(BJ), 0.26 eV (47%) in rev-vdW-DF2, 0.28 eV (51%) in RPBE. Of 9 differences over 0.3 eV between those cases, r²SCAN+rVV10 had the right sign in 8, and was off by 0.39 eV (72%) on average. The references are all one laboratory's, from growth that may not have reached equilibrium, and no compound was checked.", "On our structures, mostly of non-metals, VASP's single points repeated 133 of r²SCAN+rVV10's barriers to 0.008 eV on average (1% of their mean size), and 159 reaction energies to 0.012 eV (1%). A finer k-mesh moved such values by under 0.01 eV on average (under 1%), and by 0.17 eV at most.", "Segregation energies can depend more on the k-mesh than that average, where the dopant gives a carrier. A dopant can also give its carrier to the surface's own states, and its energy then needn't have levelled off by the deep reference's layer.", "Energies are electronic ones, extrapolated to no smearing, with no zero-point, thermal or entropy terms and no spin–orbit coupling. They hold for this slab and coverage, and the slab's size wasn't varied for this case."], "doubts": ["This thin slab has an unscreened field from the crystal's polarisation, which a thick film lacks. It shifts a charged dopant's energy with depth, so these values aren't a thick film's."], "values": [{"quantity": "segregation energy to the top atomic layer (a covered site)", "definition": "The neutral slab's energy with the Ge atom there, less that with it in the fifth atomic layer, so it's negative where the shallower site is favoured. There is one Ge atom to 105 Å² of the face, so neither state is the dilute bulk's. Where a layer has several such sites, the lowest counts. In a covered site the Ge atom starts bonded to that site's H.", "eV": {"r²SCAN+rVV10": -0.55, "HSE06-D3(BJ)": -0.62, "rev-vdW-DF2": -0.48, "RPBE": -0.43, "r²SCAN+rVV10 on a finer k-mesh": -0.56}, "agreement": "The slab's 3 methods with dispersion agree on the sign, and span 0.14 eV, or 25% of r²SCAN+rVV10's value. RPBE, without dispersion, has the same sign as r²SCAN+rVV10."}, {"quantity": "segregation energy to the top atomic layer (a site that bears an adatom)", "definition": "As for the value before, at this site.", "eV": {"r²SCAN+rVV10": -0.53, "HSE06-D3(BJ)": -0.68, "rev-vdW-DF2": -0.27, "RPBE": -0.22, "r²SCAN+rVV10 on a finer k-mesh": -0.55}, "agreement": "The slab's 3 methods with dispersion agree on the sign, and span 0.41 eV, or 77% of r²SCAN+rVV10's value. RPBE, without dispersion, has the same sign as r²SCAN+rVV10."}, {"quantity": "segregation energy to the third atomic layer", "definition": "As for the value before, at this site.", "eV": {"r²SCAN+rVV10": -0.27, "HSE06-D3(BJ)": -0.3, "rev-vdW-DF2": -0.23, "RPBE": -0.2, "r²SCAN+rVV10 on a finer k-mesh": -0.27}, "agreement": "The slab's 3 methods with dispersion agree on the sign, and span 0.07 eV, or 26% of r²SCAN+rVV10's value. RPBE, without dispersion, has the same sign as r²SCAN+rVV10."}], "notes": ["In HSE06-D3(BJ) the total moment of 3 of the states doesn't fit the number of electrons, since levels are partly filled over the k-points. A state with a gap may lie lower in that method."], "states": {"about": "All of these are r²SCAN+rVV10's, unless a key names another method. An atom's number is its place in the cell, and a bonded neighbour is any atom within about 1.3 times the sum of the covalent radii, which at a saddle can be a mere contact. Atoms' moments are Hirshfeld's. A slab's gap and edges are those of the whole thin slab at its k-points, surface states and underside included, so they aren't the material's own. Those points omit Γ, so they can overstate even the slab's gap, and serve only to compare states. The dipole is the whole cell's, and is positive where its positive end is on top.", "each": [{"state": "Ge in the top atomic layer (a covered site)", "formula": "Ga₅₉B₃GeN₆₃H₁₅F₉", "forms_relaxed_by_dft": 1, "bonded_neighbours_Å": {"Ge3": "H150 1.54, N15 1.85, N13 1.85, N17 1.85"}, "bader_charges_e": {"Ge3": 1.92}, "gap_eV": {"r²SCAN+rVV10": 0.0, "HSE06-D3(BJ)": 0.0}, "dipole_e_Å": 1.63, "positions_Å": "Ge3 0.92 1.59 18.89; N13 1.79 0.07 18.28; N15 -0.83 1.59 18.28; N17 1.79 3.10 18.28; H150 0.92 1.59 20.43"}, {"state": "Ge in the top atomic layer (a site that bears an adatom)", "formula": "Ga₅₉B₃GeN₆₃H₁₅F₉", "forms_relaxed_by_dft": 2, "bonded_neighbours_Å": {"Ge6": "N20 1.95, N17 1.95, N143 2.12, N16 2.20"}, "bader_charges_e": {"Ge6": 1.46}, "moments_muB": {"cell": 1.0, "Ge6": 0.38, "N16": 0.2, "N143": 0.17}, "gap_eV": {"r²SCAN+rVV10": 1.04, "HSE06-D3(BJ)": 1.63}, "band_edges_from_the_vacuum_eV": {"r²SCAN+rVV10": {"highest_filled": -4.21, "lowest_empty": -3.17}, "HSE06-D3(BJ)": {"highest_filled": -4.47, "lowest_empty": -2.84}}, "dipole_e_Å": 1.49, "positions_Å": "Ge6 3.57 3.34 19.28; N16 4.62 1.53 18.59; N17 1.88 3.18 18.34; N20 4.56 4.73 18.34; N143 2.64 4.96 20.29"}, {"state": "Ge in the third atomic layer", "formula": "Ga₅₉B₃GeN₆₃H₁₅F₉", "forms_relaxed_by_dft": 4, "bonded_neighbours_Å": {"Ge29": "N17 1.83, N39 1.88, N42 1.88, N43 1.88"}, "bader_charges_e": {"Ge29": 2.08}, "gap_eV": {"r²SCAN+rVV10": 0.0, "HSE06-D3(BJ)": 0.0}, "dipole_e_Å": 1.45, "positions_Å": "N17 1.82 3.15 18.19; Ge29 1.83 3.16 16.36; N39 0.95 1.64 15.72; N42 3.62 3.15 15.79; N43 0.92 4.71 15.79"}, {"state": "Ge in the fifth atomic layer", "formula": "Ga₅₉B₃GeN₆₃H₁₅F₉", "forms_relaxed_by_dft": 4, "bonded_neighbours_Å": {"Ge51": "N39 1.85, N61 1.88, N63 1.88, N65 1.88"}, "bader_charges_e": {"Ge51": 2.06}, "gap_eV": {"r²SCAN+rVV10": 0.0, "HSE06-D3(BJ)": 0.0}, "dipole_e_Å": 1.3, "positions_Å": "N39 0.92 1.59 15.65; Ge51 0.92 1.59 13.80; N61 1.81 0.04 13.18; N63 -0.87 1.59 13.19; N65 1.81 3.13 13.19"}]}, "run_times": ["r²SCAN+rVV10 relaxation in our DFT code, with the learned potential PET-MAD choosing the steps, 11 runs (150 atoms): 363 to 1,801 s each on 16 vCPUs (AMD EPYC, AMD EPYC 9755, Intel Xeon 6975P-C).", "r²SCAN+rVV10 single point in our DFT code, with a search for lower electronic states, 11 runs (150 atoms): 230 to 489 s each on 16 vCPUs (AMD EPYC, Intel Xeon).", "rev-vdW-DF2 single point in our DFT code, with a search for lower electronic states, 4 runs (150 atoms): 225 to 573 s each on 16 vCPUs (AMD EPYC, Intel Xeon).", "RPBE single point in our DFT code, with a search for lower electronic states, 4 runs (150 atoms): 218 to 569 s each on 16 vCPUs (Intel Xeon).", "HSE06-D3(BJ) single point in our DFT code, with a search for lower electronic states, 4 runs (150 atoms): 932 to 1,266 s each on 32 vCPUs (AMD EPYC 9755, Intel Xeon).", "r²SCAN+rVV10 single point in our DFT code, with a search for lower electronic states, 4 runs (150 atoms): 370 to 680 s each on 60 vCPUs (AMD EPYC, Intel Xeon)."]}